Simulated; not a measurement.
{"formula": "Mg3V2O8", "space_group": "Cmce", "property": "a calculation that gave no result", "of": {"calculation": "a search for hops in a learned potential", "settings": {"ion": "Mg", "by": "interstitial"}}, "method": {"name": "a search for hops in a learned potential, for the crystal as relaxed in r²SCAN", "program": "UPET 0.3.1, and the DFT code"}, "notes": ["The remaining notes are on the crystal's structure and ground state.", "In our tests on thirteen oxides of pentavalent V, the gap in r²SCAN was from 13% narrower than the measured one to 30% wider, and more often wider."], "caution": "The crystal's structure or ground state is in some doubt; see the notes after the results.", "structure": {"cell": {"a": 6.032, "b": 11.436, "c": 8.292}, "sites": [["Mg", "4a", 0, 0, 0], ["Mg", "8e", 0.25, 0.1357, 0.25], ["V", "8f", 0, 0.1203, 0.6197], ["O", "8f", 0, 0.0024, 0.2458], ["O", "8f", 0, 0.2482, 0.7262], ["O", "16g", 0.2285, 0.1176, 0.501]], "relaxed_in": "r²SCAN", "starting_structure": "a calculated one from the Materials Project"}, "ground_state": {"method": "r²SCAN", "program": "dft", "energy_above_hull_meV_per_atom": 0, "magnetic_order": "none"}, "notes_on_the_results": {"notes": ["No barrier is given for interstitial Mg, since the search in the learned potential failed to reach the saddle of a hop that may decide the barrier, and a second search, in PET-OMat, gave no sound path either. So DFT had no sound path to calculate. The search ran in the learned potential PET-MAD, in a supercell of 78 atoms that repeats every 8.3 Å, with the crystal's lattice held. The interstitial and its saddles were then relaxed again in a cell of 312 atoms (14.1 Å), whose energies are given. The potential has no notion of charge. The interstitial can rest in several forms. Form A is a pair of Mg atoms 3.63 Å apart that share one Mg1 site. Form B, which is 0.08 eV higher, is at (0.00, 0.28, 0.46), with 4 O at 1.93 to 2.15 Å, 2 more O at 2.29 Å and 1 V at 2.47 Å. Energies are counted from the interstitial's lowest form. The interstitial's lowest hops are one from form A to form B, in which 2 atoms move together, by 1.81 and 0.75 Å, with its saddle at 0.34 eV; one from form B to form B, in which 2 atoms move together, by 2.84 and 2.84 Å, at 1.40 eV; one from form A to form A, in which 4 atoms move together, by 3.26, 3.24, 1.83 and 1.81 Å, at 1.41 eV; one from form B to form B, of 3.18 Å, at 1.74 eV; one from form A to form B, in which 3 atoms move together, by 3.24, 3.00 and 1.81 Å, at 2.25 eV in the smaller cell. A saddle that is given only for the smaller cell couldn't be followed into the larger. Of 22 candidate hops, 13 were followed to a saddle, and 7 of those proved to be several hops in a row. As the potential relaxes them, without DFT, the hops that it followed to a saddle cross the crystal in the ac plane at 1.40 eV, which is at best an upper limit. That figure doesn't count as a value. Halfway along, and roughly relaxed by the potential in the smaller cell, one hop whose saddle wasn't reached lies at 1.50 eV. The search broke down there, so that is no result. Its band had its highest image at 17.37 eV when given up, which is no result either. The search was then repeated with PET-OMat as the potential. As the potential relaxes them, without DFT, the hops that it followed to a saddle cross the crystal in the ac plane at 1.49 eV, which fails a check and may be far off. That figure doesn't count as a value. Halfway along, and roughly relaxed by the potential in the smaller cell, one hop whose saddle wasn't reached lies at 0.71 eV. The search broke down there, so that is no result. Its band had its highest image at 3.73 eV when given up, which is no result either. Every barrier, place, length and energy here, but the perfect crystal's, comes from structures that the learned potential relaxed and DFT didn't. Fixed settings of the search for hops, unless a run says otherwise: BFGS relaxes the defect's forms to 0.015 eV/Å or for 150 steps, whichever comes first. A band starts with 5 to 9 images between its ends, and has springs of 1 eV/Å² and the improved tangent. FIRE moves it to 0.3 eV/Å or for 25 steps, and then, with its top image climbing and looser limits for the others, to 0.04 eV/Å or for 80 steps. A band that passes a resting place is split there. A top image that hasn't settled is then moved on its own, by BFGS. A hop is given up if its ends relax to other places, if over 0.12 eV/Å is left on its top image, or if an atom jumps over 2.2 Å between images. In a larger cell BFGS relaxes each form and saddle to 0.01 eV/Å or for 110 steps, with a saddle kept from moving along its band. Any band still running 120 minutes into the search is stopped, and so is any relaxation at 180 minutes. Within one search, any second potential only recalculates the energies, with no atom moved, and its figures aren't given here.", "In hindsight, the atoms don't move in step in the hops whose moves are 3.26, 3.24, 1.83 and 1.81 Å; and 3.24, 3.00 and 1.81 Å, though they're said to move together. At the top of each path, at least one of them has under a third of the fastest one's pace, for the length of its move.", "The remaining notes are on the crystal's structure and ground state.", "Learned potentials relaxed some other structures of this formula and put them higher, and DFT didn't calculate them, so one may still be lower."]}, "run_times": {"this_calculation": ["The learned potential PET-MAD, relaxations and nudged elastic bands for an interstitial's hops (79 atoms, at least 13 paths, minima and saddles relaxed again with 313 atoms): 2.0 h on 16 vCPUs (AMD EPYC).", "The learned potential PET-OMat, relaxations and nudged elastic bands for an interstitial's hops (79 atoms, at least 13 paths, minima and saddles relaxed again with 313 atoms): 59 min on 16 vCPUs (AMD EPYC).", "Together these used 48 vCPU-hours."]}}